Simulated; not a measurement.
{"formula": "Ba2Rh4InSn3", "space_group": "P-4m2", "property": "Bader charges", "method": {"name": "r²SCAN, with Bader's analysis of the density", "program": "our DFT code", "known_error": "In our tests on over 100 crystals, our DFT code's and VASP's mean charges of an element differed by 0.01 e in the median, and by about 0.3 e at most, in perchlorates, where our DFT code's match a calculation with all the electrons."}, "notes": ["Sites are numbered by element in the order of the structure's list, and are given only where an element's atoms differ by 0.05 e or more.", "A Bader charge is not an oxidation state: in a salt it's usually smaller, and in an alloy it also counts how the atoms share the space.", "Our own script averages the atoms' charges, and gives any maximum of the density on a bond between two like atoms of a non-metal or metalloid to those atoms.", "Electrons between the atoms, as in an electride, count as an atom's unless the density has a maximum there.", "The values leave out spin–orbit coupling."], "structure": {"cell": {"a": 4.609, "c": 10.967}, "sites": [["Ba", "2g", 0, 0.5, 0.2459], ["Rh", "1a", 0, 0, 0], ["Rh", "1b", 0.5, 0.5, 0], ["Rh", "2g", 0, 0.5, 0.6299], ["In", "1c", 0.5, 0.5, 0.5], ["Sn", "1d", 0, 0, 0.5], ["Sn", "2g", 0, 0.5, 0.8787]], "relaxed_in": "r²SCAN", "starting_structure": "a calculated one from the Alexandria database"}, "values": {"mean_charges_e": {"Ba": 1.26, "Rh": -0.88, "In": 0.37, "Sn": 0.21}, "charges_of_unlike_sites_e": {"Rh1": -0.74, "Rh2": -0.74, "Rh3": -1.03}, "mean_basin_volumes_Å3": {"Ba": 25.2, "Rh": 23.6, "In": 20.6, "Sn": 22.5}}, "ground_state": {"method": "r²SCAN", "program": "our DFT code", "energy_above_hull_meV_per_atom": 12, "magnetic_order": "none"}, "run_times": {"this_property": ["Our DFT code, r²SCAN single point with Bader charges (10 atoms, 384 k-points): 57 s on 4 vCPUs (AMD EPYC)."]}}